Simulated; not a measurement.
{"formula": "LaYRh4Sn2", "space_group": "P-6m2", "property": "Bader charges", "method": {"name": "r²SCAN, with Bader's analysis of the density", "program": "our DFT code", "known_error": "In our tests on over 100 crystals, our DFT code's and VASP's mean charges of an element differed by 0.01 e in the median, and by about 0.3 e at most, in perchlorates, where our DFT code's match a calculation with all the electrons."}, "notes": ["Sites are numbered by element in the order of the structure's list, and are given only where an element's atoms differ by 0.05 e or more.", "A Bader charge is not an oxidation state: in a salt it's usually smaller, and in an alloy it also counts how the atoms share the space.", "Our own script averages the atoms' charges, and gives any maximum of the density on a bond between two like atoms of a non-metal or metalloid to those atoms.", "Electrons between the atoms, as in an electride, count as an atom's unless the density has a maximum there.", "The values leave out spin–orbit coupling."], "structure": {"cell": {"a": 4.476, "c": 9.301}, "sites": [["La", "1a", 0, 0, 0], ["Y", "1d", "1/3", "2/3", 0.5], ["Rh", "2g", 0, 0, 0.3367], ["Rh", "2h", "1/3", "2/3", 0.1802], ["Sn", "2i", "2/3", "1/3", 0.2627]], "relaxed_in": "r²SCAN", "starting_structure": "a calculated one from the Open Quantum Materials Database"}, "values": {"mean_charges_e": {"La": 1.49, "Y": 1.75, "Rh": -0.95, "Sn": 0.27}, "charges_of_unlike_sites_e": {"Rh1": -0.98, "Rh2": -0.91}, "mean_basin_volumes_Å3": {"La": 21.2, "Y": 14.8, "Rh": 21.0, "Sn": 20.7}}, "ground_state": {"method": "r²SCAN", "program": "our DFT code", "energy_above_hull_meV_per_atom": 40, "magnetic_order": "none"}, "run_times": {"this_property": ["Our DFT code, r²SCAN single point with Bader charges (8 atoms, 726 k-points): 23 s on 4 vCPUs (AMD EPYC)."]}}